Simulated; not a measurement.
{"formula": "DyCo6Ge6", "space_group": "P6/mmm", "property": "electron–phonon coupling and superconductivity", "method": {"name": "An attempt at harmonic phonons and their coupling to the electrons by linear response in r²SCAN, without spin–orbit coupling", "program": "our DFT code", "known_error": "In our tests, several metals that have been made had an imaginary phonon in PBEsol, and of the 48 that didn't, three had one in r²SCAN."}, "notes": ["The run wasn't on the structure given, but on the one to which it relaxes again in r²SCAN without moments.", "The remaining notes are on the crystal's structure and ground state.", "Dy is calculated as trivalent, with its 4f electrons held in the core, so their moment and levels are left out. Its PAW file is pslibrary's, regenerated with an added f projector that was set by agreement with VASP.", "r²SCAN puts the magnetic metals Cr, Fe and Co too low in energy beside many of their compounds, so one that has been made can seem unstable, most of all where that element is among its competing phases.", "r²SCAN can give a metal moments that are too large, or that the real one lacks, and can choose the wrong order."], "caution": "The crystal's structure or ground state is in some doubt; see the notes after the results.", "values": {"electron_phonon_coupling_lambda": null, "superconducting_temperature_without_4f_moments_K": null}, "structure": {"cell": {"a": 5.067, "c": 7.781}, "sites": [["Dy", "1a", 0, 0, 0], ["Co", "6i", 0.5, 0, 0.2511], ["Ge", "2c", "1/3", "2/3", 0], ["Ge", "2d", "1/3", "2/3", 0.5], ["Ge", "2e", 0, 0, 0.3454]], "relaxed_in": "r²SCAN", "starting_structure": "a calculated one from the Materials Project"}, "ground_state": {"method": "r²SCAN", "program": "our DFT code", "energy_above_hull_meV_per_atom": 78, "magnetic_order_without_4f_moments": "antiferromagnetic"}, "notes_on_the_results": {"notes": ["No value is given. The ground state has moments, which a run in PBEsol didn't keep, and this calculation is of the crystal without them.", "In r²SCAN it has an imaginary harmonic phonon, of 13.5i meV at Γ. The crystal may distort, or be held by its atoms' own motion, or the functional may be wrong. In that phonon, Co has 100% of the atoms' mean square displacement. That displacement is 100% in the plane of a and b. Of the mean square motion between Co and its nearest neighbours (Ge and Co), 10% is along the bonds and the rest across them.", "The remaining notes are on the crystal's structure and ground state.", "Another structure of this formula, one built by analogy with a form of DyFe₆Ge₆, in space group Cmc2_1, lies 5 meV per atom below the crystal."]}, "run_times": {"this_property": ["Our DFT code, r²SCAN single point, 2 runs (13 atoms): 11 s (75 k-points) and 38 s (700 k-points) on 4 vCPUs (Intel Xeon).", "Our DFT code, r²SCAN relaxation (13 atoms, 320 k-points, 6 steps): 7 s on 16 vCPUs (AMD EPYC).", "Our DFT code, r²SCAN DFPT electron–phonon coupling with its ground state, Boltzmann resistivity and Eliashberg equations, stopped early after an imaginary phonon (13 atoms, 144 k-points, 18-point q-mesh): 4.4 min on 60 vCPUs (Intel Xeon).", "Together these used 4.5 vCPU-hours."]}}